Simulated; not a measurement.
{"property": "how strain changes a hop's barrier", "host": "rutile SnO2", "formula": "SnO2", "defect": "an interstitial Sb", "symbol": "Sb_i", "method": "Plane-wave PAW DFT, in a supercell of 120 sites with one k-point away from Γ, Gaussian smearing of 0.01 eV and no symmetry, at 0 K and without vibrations, dispersion or spin–orbit coupling. The starts are the lowest form and the highest saddle of the lowest path for long-range travel that a search with elastic bands had found in r²SCAN, without strain and with an older build. r²SCAN relaxed the atoms to 0.005 eV/Å without strain, and to 0.01 at each strain of the series. The saddle, to twice those forces, came from a minimum-mode search that tested its curvature and order once but not its ends, and was mostly followed by relaxations across that mode and our own Newton steps along it. HSE06, PBEsol and DD-r²SCAN each moved the atoms again, without strain. Each method has its own lattice and elastic constants, and its cutoff's middle is 570 eV in r²SCAN, 510 eV in HSE06, 510 eV in PBEsol and 570 eV in DD-r²SCAN. DD-r²SCAN is a dielectric-dependent global hybrid on r²SCAN, whose 24.3% of exact exchange is the inverse of r²SCAN's optical permittivity. Each relaxed cell was searched for lower electronic states. A strained one starts from the unstrained structure and magnetic order, so another form may come lower under strain. Dipoles come from the stress less the perfect supercell's, averaged over the defect's own symmetry. Charged formation energies have Kumagai and Oba's correction, with r²SCAN's static permittivity and its slope in the strain. Their dipoles take the band edge's own slope, in place of the program's estimated offset. A barrier is a plain difference of energies.", "known_error": "This kind missed its check against measurements. The main methods missed five measured migration volumes, all small, by 93% of their mean size on average. Only one was in a host with a gap, germanium, where r²SCAN has the right sign but over twice the size. No saddle's anisotropy was checked. A migration volume can depend on the supercell's size, mostly in oxides and Ge. In r²SCAN a larger supercell changed 13 of 77 migration volumes by over 10% and 0.5 Å³, with a median of 19% among those. Ten of them were among the 32 in oxides, and two among the five in Ge.", "definitions": "Strain and stress are positive in tension. The conventional cell's a lies along x and its b in the plane of x and y, and tensors are listed as xx, yy, zz, yz, xz and xy. The elastic dipole is minus the formation energy's slope in the strain, with the atoms' chemical potentials fixed. The relaxation volume is that energy's slope in the pressure, where 1 Å³ is 6.24 meV/GPa. It's the crystal's change of volume at a fixed number of sites. An atom's listed neighbours are only its nearest, and may leave out bonds that are over about a tenth longer. A charged defect's values depend on where its electrons go, and have the Fermi level tied to the valence band's top unless they name the conduction band. Where a strain splits either edge, dipoles and slopes take its mean. The barrier is the saddle's energy over the lowest form's, which needn't lie beside it, and leaves out the defect's formation. The migration dipole is the saddle's less the mean over the lowest form's orientations, and a positive migration volume means that pressure raises the barrier. Under biaxial strain the crystal is a film on the named plane with a free face, and under uniaxial stress a bar along the named direction with free sides, both by linear elasticity. Slopes are for the printed orientation under each equivalent plane or direction. The series takes at each sign the one that lowers the energy most, as if the defect could turn, and does so for the form and the saddle separately, so it gives the easiest copy of this hop, which needn't be enough for long-range travel. The barrier's slopes hold only while a strain splits the lowest form's orientations by less than kT.", "notes": ["This charge needn't be the stable one at a given Fermi level.", "The series changes the barrier by more than the margin at which the search met another saddle on this path and another path's top. No such rival was strained, so at the larger strains this needn't be the barrier to travel.", "Without strain, one such path runs only along one line, or any equivalent one, and the search found none as low that spreads further.", "PBEsol has no value for the lowest form, since an atom moved 0.43 Å from r²SCAN's structure."], "host_crystal": {"space_group": "P4_2/mnm", "a_b_c_Å": {"r²SCAN": [4.76, 4.76, 3.201], "HSE06": [4.755, 4.755, 3.188], "PBEsol": [4.769, 4.769, 3.212], "DD-r²SCAN": [4.721, 4.721, 3.172]}, "volume_per_atom_Å3": {"r²SCAN": 12.08, "HSE06": 12.01, "PBEsol": 12.18, "DD-r²SCAN": 11.78}, "bulk_modulus_GPa": {"r²SCAN": 203, "HSE06": 206, "PBEsol": 187, "DD-r²SCAN": 227}, "elastic_constants_in_r²SCAN_GPa": {"C11": 255, "C12": 174, "C13": 152, "C33": 437, "C44": 100, "C66": 205}, "band_gap_eV": {"r²SCAN": 1.78, "HSE06": 2.94, "PBEsol": 0.92, "DD-r²SCAN": 4.32}, "gap_under_pressure_meV_per_GPa": {"r²SCAN": 53.5, "HSE06": 55.0, "PBEsol": 53.6, "DD-r²SCAN": 53.7}}, "lowest_form": {"charge": 3, "net_spin_μB": 0, "structure_in_r²SCAN": {"point_group_within_0.1_Å": "m", "in_words": "One Sb lies between the sites, with 4 O at 1.93 to 2.08 Å and 1 Sn at 2.70 Å. One Sn lies between the sites, with 4 O at 1.94 to 2.03 Å and 1 Sb at 2.70 Å. A site of Sn, which in the perfect crystal has 6 neighbours at a mean 2.06 Å, is empty, with 6 O at 2.28 to 2.37 Å from its middle. The host's other largest moves are O by 0.40 Å, O by 0.31 Å and O by 0.31 Å.", "nearest_atoms_Å": ["Sn -1.40 -0.24 0.00", "Sb 1.26 0.26 0.00", "O 1.80 -1.59 0.00", "O -1.38 1.70 0.00", "O 1.23 0.99 1.85", "O 1.23 0.99 -1.85", "O -0.90 -1.06 1.75", "O -0.90 -1.06 -1.75", "O -3.04 -1.43 0.00", "O 3.11 1.21 0.00"]}, "Bader_charges_and_volumes_in_r²SCAN": "Sb +2.16 e and 13.4 Å³; Sn +2.30 e and 11.2 Å³; the perfect host's O -1.31 e and 13.2 Å³; the perfect host's Sn +2.63 e and 9.9 Å³", "elastic_dipole_eV": {"r²SCAN": [26.3, 34.3, 33.4, 0.0, 0.0, -2.5], "HSE06": [27.8, 34.3, 34.3, 0.0, 0.0, -3.1], "DD-r²SCAN": [29.6, 36.3, 36.0, 0.0, 0.0, -2.7]}, "relaxation_volume_Å3": {"r²SCAN": 24.4, "HSE06": 24.6, "DD-r²SCAN": 23.6}, "relaxation_volume_with_the_Fermi_level_at_the_conduction_band_Å3": {"r²SCAN": 50.1, "HSE06": 51.0, "DD-r²SCAN": 49.4}}, "saddle": {"charge": 3, "net_spin_μB": 0, "structure_in_r²SCAN": {"point_group_within_0.1_Å": "mm2", "in_words": "One Sb lies between the sites, with 2 O at 1.96 Å, 2 O at 2.13 to 2.15 Å and 1 Sn at 2.57 Å. One Sn lies between the sites, with 2 O at 1.94 Å, 2 O at 2.22 to 2.26 Å and 1 Sb at 2.57 Å. A site of Sn, which in the perfect crystal has 6 neighbours at a mean 2.06 Å, is empty, with 2 O at 2.02 Å and 4 O at 2.45 to 2.50 Å from its middle. The host's other largest moves are O by 0.44 Å, O by 0.44 Å, O by 0.39 Å and O by 0.39 Å.", "nearest_atoms_Å": ["Sn 0.88 0.92 0.00", "Sb -0.90 -0.93 0.00", "O 1.09 1.09 1.92", "O 1.09 1.09 -1.92", "O -1.10 -1.11 1.94", "O -1.10 -1.11 -1.94", "O -1.40 1.45 0.00", "O 1.49 -1.37 0.00", "O -1.30 -3.02 0.00", "O -3.01 -1.33 0.00", "O 1.37 3.09 0.00", "O 3.10 1.37 0.00"]}, "Bader_charges_and_volumes_in_r²SCAN": "Sb +2.21 e and 12.3 Å³; Sn +2.27 e and 10.8 Å³", "elastic_dipole_eV": {"r²SCAN": [24.9, 24.9, 41.6, 0.0, 0.0, 17.3], "HSE06": [25.1, 25.1, 41.6, 0.0, 0.0, 16.2], "PBEsol": [23.1, 23.1, 40.3, 0.0, 0.0, 17.5], "DD-r²SCAN": [26.4, 26.4, 43.4, 0.0, 0.0, 17.4]}, "relaxation_volume_Å3": {"r²SCAN": 22.0, "HSE06": 21.7, "PBEsol": 22.3, "DD-r²SCAN": 20.8}, "relaxation_volume_with_the_Fermi_level_at_the_conduction_band_Å3": {"r²SCAN": 47.7, "HSE06": 48.2, "PBEsol": 48.0, "DD-r²SCAN": 46.6}}, "hop": {"largest_moves_between_its_ends": "Sn by (1.4, -1.4, 0.0) Å and Sb by (-0.8, 0.8, 0.0) Å", "barrier_eV": {"r²SCAN": 1.49, "HSE06": 1.57, "DD-r²SCAN": 1.67}, "migration_dipole_eV": {"r²SCAN": [-5.4, -5.4, 8.2, 0.0, 0.0, 17.3], "HSE06": [-5.9, -5.9, 7.3, 0.0, 0.0, 16.2], "DD-r²SCAN": [-6.6, -6.6, 7.4, 0.0, 0.0, 17.4]}, "migration_volume_Å3": {"r²SCAN": -2.3, "HSE06": -2.9, "DD-r²SCAN": -2.8}, "slopes_of_the_barrier": {"meV_per_%_of_biaxial_strain": {"(0 0 1)": {"r²SCAN": 166, "HSE06": 169, "DD-r²SCAN": 183}}, "meV_per_%_of_strain_under_uniaxial_stress": {"[1 0 0], [0 1 0]": {"r²SCAN": 33, "HSE06": 35, "DD-r²SCAN": 36}}}, "classical_rates_with_an_assumed_prefactor_of_1e13_per_s": {"at_400_°C": {"log10_of_hops_per_s": {"r²SCAN": 1.8, "HSE06": 1.2, "DD-r²SCAN": 0.5}, "factor_at_1_GPa_of_pressure": {"r²SCAN": 1.3, "HSE06": 1.4, "DD-r²SCAN": 1.4}, "range_of_the_methods_in_decades": 1.3}}}, "agreement_of_the_methods": "Each of the defect's volumes and slopes has 3 to 4 methods. Of the 7 that aren't close to zero, they agree on every sign, and their range is a median 7% of the largest size.", "series_in_r²SCAN": {"hydrostatic_pressure": {"volume_change_%": [-1.5, 0.0, 1.5], "pressure_GPa": [3.18, 0.0, -2.92], "lowest_form": {"mean_distance_from_Sb_to_its_4_nearest_O_Å": [2.0, 1.996, 1.996]}, "saddle": {"mean_distance_from_Sb_to_its_4_nearest_O_Å": [2.046, 2.051, 2.054]}, "barrier_eV": [1.454, 1.494, 1.541]}, "biaxial_strain_on_(0 0 1)": {"strain_%": [-2.0, -1.0, 0.0, 1.0, 2.0], "stress_GPa": [-6.9, -3.34, 0.0, 3.11, 6.0], "volume_change_per_unit_strain": 1.31, "lowest_form": {"mean_distance_from_Sb_to_its_4_nearest_O_Å": [1.993, 1.994, 1.996, 1.999, 2.002]}, "saddle": {"mean_distance_from_Sb_to_its_4_nearest_O_Å": [2.039, 2.045, 2.051, 2.056, 2.06]}, "barrier_eV": [1.173, 1.33, 1.494, 1.66, 1.824]}, "uniaxial_stress_along_[1 0 0]_unless_another_is_named": {"strain_%": [-1.0, 0.0, 1.0], "stress_GPa": [-1.27, 0.0, 1.29], "volume_change_per_unit_strain": 0.26, "lowest_form": {"direction": ["[1 0 0]", null, "[0 1 0]"], "mean_distance_from_Sb_to_its_4_nearest_O_Å": [2.009, 1.996, 2.008]}, "saddle": {"mean_distance_from_Sb_to_its_4_nearest_O_Å": [2.049, 2.051, 2.052]}, "barrier_eV": [1.533, 1.494, 1.598]}}, "run_times": ["r²SCAN relaxation and search for lower states of the perfect supercell, in the DFT code (120 atoms): 69 s on 8 vCPUs (AMD EPYC).", "r²SCAN relaxation and search for lower states, in the DFT code (121 atoms): 148 s on 8 vCPUs (AMD EPYC 9755).", "r²SCAN relaxations and searches for lower states under strain of the perfect supercell, in the DFT code, 4 runs (120 atoms): 148 to 257 s each on 8 vCPUs (AMD EPYC, Intel Xeon).", "r²SCAN relaxations and searches for lower states under strain, in the DFT code (121 atoms): 1,488 s on 8 vCPUs (AMD EPYC 9755).", "r²SCAN saddle search and search for lower states, in the DFT code (121 atoms): 1,301 s on 8 vCPUs (Intel Xeon).", "r²SCAN saddle searches and searches for lower states under strain, in the DFT code (121 atoms): 1,336 s on 8 vCPUs (AMD EPYC 9755).", "HSE06 relaxation and search for lower states of the perfect supercell, in the DFT code (120 atoms): 27 s on one H200.", "HSE06 relaxation and search for lower states, in the DFT code (121 atoms): 24 s on one H100.", "HSE06 saddle search and search for lower states, in the DFT code (121 atoms): 26 s on one H100.", "PBEsol relaxation and search for lower states of the perfect supercell, in the DFT code (120 atoms): 44 s on 8 vCPUs (AMD EPYC).", "PBEsol relaxation and search for lower states, in the DFT code (121 atoms): 127 s on 8 vCPUs (AMD EPYC 9755).", "PBEsol saddle search and search for lower states, in the DFT code (121 atoms): 90 s on 8 vCPUs (AMD EPYC 9755).", "DD-r²SCAN relaxation and search for lower states of the perfect supercell, in the DFT code (120 atoms): 31 s on one H200.", "DD-r²SCAN relaxation and search for lower states, in the DFT code (121 atoms): 33 s on one H100.", "DD-r²SCAN saddle search and search for lower states, in the DFT code (121 atoms): 34 s on one H100."]}